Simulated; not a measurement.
{"formula": "CsHo3Te5", "space_group": "Pnma", "property": "electric field gradients and quadrupole couplings", "method": {"name": "r²SCAN+rVV10", "program": "our DFT code", "known_error": "In our tests on 74 crystals, 83 quadrupole couplings of various elements lay typically 10% from the measured ones, and within 25% four times in five, though small ones can be far off."}, "notes": ["The gradients are for atoms at rest. Vzz is the tensor's principal value of largest size. A coupling is the size of eQVzz/h, for the isotope's tabulated quadrupole moment Q (Stone, IAEA, INDC(NDS)-0833, 2021). A site's number counts its element's sites in the structure's order.", "Spin–orbit coupling is left out, which can move the gradients at and beside Te. In our tests it moved some heavy elements' by next to nothing, and Bi's in Bi₂Se₃ by over half.", "Any hyperfine field from the 4f moments of Ho is left out.", "The remaining notes are on the crystal's structure and ground state.", "Ho is calculated as trivalent, with its 4f electrons held in the core, so their moment and levels are left out. Its PAW file is pslibrary's, regenerated with an added f projector that was set by agreement with VASP.", "Without spin–orbit coupling, a narrow gap in r²SCAN+rVV10 of a compound of Sb, Te, Hg or Tl can be too wide as well as too narrow.", "With spin–orbit coupling a gap in r²SCAN+rVV10 is usually too narrow, so it needn't be nearer the real one than the gap without.", "The ground state's values with spin–orbit coupling are our DFT code's without it, plus the changes that VASP finds in r²SCAN, since our DFT code can't add it with our PAW files that hold 4f electrons in the core."], "caution": "Some of these results are doubtful; see the notes after them.", "structure": {"cell": {"a": 23.736, "b": 4.359, "c": 12.832}, "sites": [["Cs", "4c", 0.086, 0.25, 0.1387], ["Ho", "4c", 0.1763, 0.25, 0.7974], ["Ho", "4c", 0.196, 0.25, 0.4498], ["Ho", "4c", 0.4444, 0.25, 0.1097], ["Te", "4c", 0.048, 0.25, 0.7758], ["Te", "4c", 0.068, 0.25, 0.4415], ["Te", "4c", 0.3041, 0.25, 0.7903], ["Te", "4c", 0.3146, 0.25, 0.1232], ["Te", "4c", 0.3231, 0.25, 0.4583]], "relaxed_in": "r²SCAN+rVV10", "starting_structure": "a calculated one from the Materials Project"}, "values": {"sites": {"Cs": {"Vzz_1e21_V_per_m2": -6.11, "asymmetry": 0.8, "Vzz_axis": "at 35° to its shortest bond (to Te)", "isotope": "133Cs", "quadrupole_coupling_size_MHz": 0.507, "highest_NQR_line_MHz": 0.101}, "Ho1": {"Vzz_1e21_V_per_m2": null}, "Ho2": {"Vzz_1e21_V_per_m2": null}, "Ho3": {"Vzz_1e21_V_per_m2": null}, "Te1": {"Vzz_1e21_V_per_m2": 3.63, "asymmetry": 0.16}, "Te2": {"Vzz_1e21_V_per_m2": 2.15, "asymmetry": 0.56}, "Te3": {"Vzz_1e21_V_per_m2": 0.95, "asymmetry": 0.34}, "Te4": {"Vzz_1e21_V_per_m2": -6.58, "asymmetry": 0.84}, "Te5": {"Vzz_1e21_V_per_m2": 0.94, "asymmetry": 0.27}}}, "ground_state": {"method": "r²SCAN+rVV10", "program": "our DFT code", "energy_above_hull_meV_per_atom": 0, "magnetic_order_without_4f_moments": "none"}, "notes_on_the_results": {"notes": ["In 10²¹ V/m², Vzz comes out as −5.74 (asymmetry 0.31) at Ho1, −2.84 (asymmetry 0.98) at Ho2 and +2.72 (asymmetry 0.60) at Ho3. That isn't given as a value, since the 4f electrons are frozen as a round shell, which leaves out their own gradient.", "Where the asymmetry is near 1, Vzz's sign and axis say little.", "The remaining notes are on the crystal's structure and ground state.", "The ground state's band edges weren't searched for again with spin–orbit coupling, so its gap with that may be too wide."]}, "run_times": {"this_property": ["Our DFT code, r²SCAN+rVV10 single point with electric field gradients (36 atoms, 42 k-points): 57 s on 16 vCPUs (AMD EPYC)."]}}